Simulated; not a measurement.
{"formula": "RhCuZnGa", "space_group": "Pmmm", "property": "Bader charges", "method": {"name": "r²SCAN, with Bader's analysis of the density", "program": "our DFT code", "known_error": "In our tests on over 100 crystals, our DFT code's and VASP's mean charges of an element differed by 0.01 e in the median, and by about 0.3 e at most, in perchlorates, where our DFT code's match a calculation with all the electrons."}, "notes": ["A Bader charge is not an oxidation state: in a salt it's usually smaller, and in an alloy it also counts how the atoms share the space.", "Our own script averages the atoms' charges, and gives any maximum of the density on a bond between two like atoms of a non-metal or metalloid to those atoms.", "Electrons between the atoms, as in an electride, count as an atom's unless the density has a maximum there."], "structure": {"cell": {"a": 3.43, "b": 3.869, "c": 3.959}, "sites": [["Rh", "1a", 0, 0, 0], ["Cu", "1g", 0, 0.5, 0.5], ["Zn", "1d", 0.5, 0, 0.5], ["Ga", "1f", 0.5, 0.5, 0]], "relaxed_in": "r²SCAN", "starting_structure": "a calculated one from the Alexandria database"}, "values": {"mean_charges_e": {"Rh": -0.67, "Cu": -0.07, "Zn": 0.34, "Ga": 0.39}, "mean_basin_volumes_Å3": {"Rh": 16.7, "Cu": 12.2, "Zn": 11.3, "Ga": 12.3}}, "ground_state": {"method": "r²SCAN", "program": "our DFT code", "energy_above_hull_meV_per_atom": 62, "magnetic_order": "none"}, "run_times": {"this_property": ["Our DFT code, r²SCAN single point with Bader charges (4 atoms, 4,004 k-points): 39 s on 4 vCPUs (AMD EPYC)."]}}